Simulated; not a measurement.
{"material": "amorphous Zr₂Al₂O₇", "defect": "Si in place of O", "method": "These results are calculated by density functional theory, in the hybrid HSE06 unless a key names another functional. The film is modelled by 6 periodic cells, with no surface, which were chosen from 8 for a low energy and a wide gap. First the learned potential PET-MAD-S 1.6 quenched them from the melt at about 60 K/ps, with springs to keep hot anions from pairing. r²SCAN then aged each by keeping whichever of over 100 local disturbances lowered it, and r²SCAN+rVV10 relaxed it to zero stress. Plain r²SCAN then relaxed its atoms once more. Each site is a random O atom of a cell. The film only relaxes about the defect, and isn't melted or annealed with it, so an impurity that was there during growth may be bonded otherwise. Our plane-wave PAW DFT code relaxed each charge at fixed volume and spin, first in r²SCAN (500 eV) from distorted starts and from the neighbouring charges' structures, and then in HSE06 (450 eV) from the best of those, at Γ. Spin–orbit coupling and zero-point motion are left out. Charged cells have Kumagai and Oba's correction, and vertical levels that of Gake et al., both in our own code, with the film's dielectric constants from perturbation theory in r²SCAN, at Γ in one to three of its cells.", "known_error": "In our tests, mostly on vacancies, H and main-group guests in oxides and nitrides, a site's thermodynamic level in HSE06 moved by 0.05 eV in VASP at the same structures (root mean square), by 0.2 in a cell four times as large, and by 0.2 with 60% more starts, which moved a mean of six sites by 0.1. Most hardly moved, and a few by 1 eV or more. Those starts moved HSE06's vertical levels by 0.4 eV, and formation energies in both HSE06 and r²SCAN by 0.2, apart from two sites in Si₃N₄. Where we compared them, HSE06's gaps of such cells lay from about 1.5 eV under measured ones (SiO₂ and AlN) to about 1 over (Nb₂O₅), so whether a level near an edge is in a real film's gap isn't settled.", "check_against_measurements": "In HSE06, eleven vertical levels in amorphous oxides were 0.9 eV from measured absorption, photoemission and detrapping energies (root mean square), which misses our bar of 0.6, though an absorption also has the attraction that these leave out. The error in a change was 1.2 eV, against 2.1 for predicting none. HSE06's thermodynamic levels in two silicate glasses failed against redox potentials in melts: under 80% of pairs were in order, and changes were worse than predicting none. A melt compensates each charge and these cells don't, and the errors follow the defect's charge, by about 1 eV for each unit.", "definitions": "A level is the Fermi level at which two relaxed charges are equal in energy, whatever barrier lies between them. A vertical level keeps the atoms of its first charge, and has no attraction between electron and hole. Each method's edges are its own highest filled and lowest empty levels of the same cell with nothing added. They can be tail states, and they and the film's own traps can lie on the miscoordinated atoms that a fast quench leaves. U is the level at which a charge gains an electron less that at which it loses one. It is given only at sites where every carrier is on or beside the defect, so its mean needn't be the difference of the mean levels. A carrier counts as spread if under about half of it lies in a sphere of 15 atoms' volume. So small a cell can't hold a shallow, hydrogen-like state. A state with no unpaired electron is spin-restricted. Each method has its own state of each charge, which is the lowest that it found, except that one with a spread carrier has to be 0.7 eV lower to count, and one with a carrier trapped elsewhere 0.5 eV. Charges that weren't tried can be lower, as the film itself can trap further carriers. A bond is any contact within 0.45 Å of the covalent radii's sum that no third atom bridges at over 80°. Formation energies have the Fermi level at the method's own valence edge, and exchange atoms with Si and O₂ molecules. They leave out what the glass itself gained, where undoing the defect shows a gain. An atom's spin or share is that in its Voronoi cell.", "charges_tried": ["+2", "+1", "0", "−1", "−2"], "site": "5 of 6", "place_angstrom": [6.85, 8.86, 7.02], "bonds_of_the_O_that_was_there_in_r2scan": "Al at 1.84, Zr at 2.01, Zr at 2.18 Å", "the_host_cells_atoms_by_number_of_bonds_in_r2scan": {"Al": {"4": 6, "5": 8, "6": 6}, "O": {"2": 1, "3": 45, "4": 22, "5": 2}, "Zr": {"5": 1, "6": 5, "7": 12, "8": 2}}, "structure_before_relaxing_made_from_the_r2scan_host": {"lattice_angstrom": [[10.869, -0.009, 0.049], [-0.009, 10.993, -0.006], [0.049, -0.006, 10.431]], "positions_angstrom": {"Al1": [4.54, 2.2, 2.85], "Al2": [7.23, 6.58, 1.4], "Al3": [8.77, 4.85, 7.53], "Al4": [7.01, 7.08, 8.87], "Al5": [2.07, 6.8, 0.19], "Al6": [7.71, 7.57, 6.02], "Al7": [2.4, 2.73, 5.15], "Al8": [10.61, 6.17, 1.85], "Al9": [3.78, 3.19, 8.09], "Al10": [0.81, 1.35, 6.95], "Al11": [2.2, 9.69, 9.17], "Al12": [6.32, 4.21, 2.94], "Al13": [1.89, 7.08, 7.37], "Al14": [0.9, 4.27, 7.18], "Al15": [6.48, 4.08, 9.86], "Al16": [10.73, 0.27, 9.33], "Al17": [2.63, 1.6, 0.32], "Al18": [9.0, 5.16, 4.29], "Al19": [6.86, 0.26, 3.56], "Al20": [4.09, 6.06, 8.89], "O21": [10.3, 10.08, 3.22], "O22": [1.22, 5.75, 6.29], "O23": [7.69, 0.36, 1.95], "O24": [5.91, 7.18, 5.48], "O25": [10.47, 1.78, 8.33], "O26": [1.42, 1.98, 3.73], "O27": [4.53, 3.98, 2.56], "O28": [4.63, 10.39, 7.67], "O29": [9.18, 8.86, 5.87], "O30": [0.25, 7.78, 7.9], "O31": [10.21, 2.39, 2.43], "O32": [8.55, 1.32, 4.14], "O33": [1.42, 8.1, 5.55], "O34": [4.32, 8.1, 2.23], "O35": [5.29, 10.44, 3.0], "O36": [7.63, 3.9, 8.44], "O37": [5.32, 7.36, 8.68], "O38": [1.88, 6.07, 2.02], "O39": [0.51, 9.73, 10.02], "O40": [10.82, 4.63, 1.04], "O41": [3.54, 6.63, 4.18], "O42": [6.42, 0.64, 5.35], "O43": [9.19, 2.91, 10.43], "O44": [3.74, 6.48, 6.97], "O45": [0.26, 7.19, 0.34], "O46": [8.87, 6.48, 2.0], "O47": [2.47, 8.55, 0.35], "O48": [7.41, 9.53, 4.18], "O49": [2.08, 10.28, 2.38], "O50": [0.95, 1.31, 10.34], "O51": [6.52, 2.17, 9.91], "O52": [3.2, 10.86, 10.04], "O53": [3.78, 2.18, 9.52], "O54": [10.35, 4.6, 8.26], "O55": [3.42, 3.81, 6.41], "O56": [3.84, 1.22, 1.6], "O57": [3.95, 1.98, 4.45], "O58": [6.32, 2.14, 3.16], "O59": [8.75, 4.31, 5.85], "O60": [2.49, 1.23, 6.31], "O61": [0.74, 2.95, 6.05], "O62": [5.01, 1.94, 7.36], "O63": [8.09, 3.92, 3.42], "O64": [10.67, 5.2, 3.64], "O65": [2.02, 3.2, 0.94], "O66": [2.32, 4.39, 4.16], "O67": [6.96, 5.92, 10.2], "O68": [0.12, 7.64, 2.97], "O69": [9.61, 9.98, 8.11], "O70": [7.2, 0.06, 8.56], "O71": [9.12, 0.4, 10.19], "O72": [4.91, 4.48, 8.81], "O73": [3.83, 6.16, 0.27], "O74": [8.26, 1.65, 6.8], "O75": [1.89, 3.52, 8.45], "O76": [9.44, 9.06, 1.13], "O77": [2.25, 6.23, 8.94], "O78": [1.17, 10.76, 7.96], "O79": [8.04, 6.51, 7.5], "O80": [5.61, 10.26, 0.19], "O81": [6.89, 3.91, 1.23], "O82": [6.0, 4.2, 4.88], "O83": [10.73, 0.31, 5.83], "O84": [6.07, 6.02, 2.65], "O85": [2.76, 8.61, 7.89], "O86": [4.41, 9.47, 5.24], "O87": [7.09, 8.33, 1.95], "O88": [8.47, 6.82, 4.56], "O89": [7.97, 8.31, 9.63], "Zr90": [5.14, 0.71, 9.17], "Zr91": [10.55, 0.92, 3.88], "Zr92": [4.37, 0.57, 5.95], "Zr93": [3.9, 10.02, 1.46], "Zr94": [7.96, 10.5, 6.7], "Zr95": [8.28, 1.89, 8.83], "Zr96": [4.37, 5.26, 5.45], "Zr97": [0.68, 9.19, 1.63], "Zr98": [0.15, 9.37, 6.51], "Zr99": [9.99, 8.29, 9.5], "Zr100": [1.05, 3.66, 2.59], "Zr101": [7.61, 10.09, 0.36], "Zr102": [0.35, 3.29, 9.92], "Zr103": [8.88, 8.44, 3.13], "Zr104": [4.71, 8.46, 6.99], "Zr105": [7.42, 2.65, 5.23], "Zr106": [8.27, 2.4, 1.75], "Zr107": [3.98, 5.94, 2.19], "Zr108": [5.53, 8.5, 3.76], "Zr109": [1.43, 6.46, 4.34], "Si110": [6.85, 8.86, 7.02]}}, "gap_in_hse06_ev": 4.98, "gap_in_r2scan_ev": 3.8, "levels": [{"charges": "+2/+1", "above_valence_edge_in_hse06_ev": 4.23, "below_conduction_edge_in_hse06_ev": 0.75, "above_valence_edge_in_r2scan_ev": 3.19}, {"charges": "+1/0", "above_valence_edge_in_hse06_ev": 3.54, "below_conduction_edge_in_hse06_ev": 1.44, "above_valence_edge_in_r2scan_ev": 2.79}, {"charges": "0/−1", "above_valence_edge_in_hse06_ev": 4.6, "below_conduction_edge_in_hse06_ev": 0.38, "above_valence_edge_in_r2scan_ev": 3.77, "notes_on_hse06": ["Here the spin changes on the atoms beside the Si, and hardly on the Si itself."]}, {"charges": "−1/−2", "above_valence_edge_in_hse06_ev": 4.65, "below_conduction_edge_in_hse06_ev": 0.33, "above_valence_edge_in_r2scan_ev": 3.77, "notes_on_hse06": ["Here the spin changes on the atoms beside the Si, and hardly on the Si itself."]}, {"charges": "+2/0", "above_valence_edge_in_hse06_ev": 3.88, "below_conduction_edge_in_hse06_ev": 1.1, "above_valence_edge_in_r2scan_ev": 2.99}], "vertical_levels": [{"from_charge": "+1", "to_charge": "+2", "above_valence_edge_in_hse06_ev": 2.08, "below_conduction_edge_in_hse06_ev": 2.9}, {"from_charge": "+1", "to_charge": "0", "above_valence_edge_in_hse06_ev": 4.53, "below_conduction_edge_in_hse06_ev": 0.45}, {"from_charge": "0", "to_charge": "+1", "above_valence_edge_in_hse06_ev": 2.49, "below_conduction_edge_in_hse06_ev": 2.49}, {"from_charge": "−1", "to_charge": "0", "above_valence_edge_in_hse06_ev": 3.78, "below_conduction_edge_in_hse06_ev": 1.19}, {"from_charge": "−2", "to_charge": "−1", "above_valence_edge_in_hse06_ev": 3.01, "below_conduction_edge_in_hse06_ev": 1.97}], "u_by_charge_in_hse06_ev": {"+1": -0.69, "0": 1.06, "−1": 0.05}, "states_in_hse06": [{"charge": "+2", "unpaired_electrons": 0, "carriers": "on or beside the defect", "lowest_of_the_charges_tried_at_fermi_levels": "below 3.88 eV", "formation_energy_in_r2scan_ev": 1.98, "correction_included_in_hse06_ev": 0.51, "bonds_of_the_added_Si": "O at 1.68, O at 1.75, Zr at 2.77 Å", "new_bonds_between_anions": ["O69–Si110 at 1.75 Å", "O70–Si110 at 1.68 Å"], "other_minima": [{"uncorrected_energy_over_this_in_hse06_ev": 0.32, "unpaired_electrons": 0}], "unpaired_electrons_tried_in_either_method": [0, 2], "starts": {"HSE06": 2, "r²SCAN": 18}, "largest_force_ev_per_angstrom": 0.04, "relaxed_positions_of_atoms_that_moved_over_0.15_angstrom": {"Al2": [7.36, 6.71, 1.25], "Al3": [8.81, 4.88, 7.38], "Al4": [7.06, 6.91, 8.92], "Al6": [7.87, 7.73, 6.09], "Al7": [2.3, 2.61, 5.14], "Al10": [0.72, 1.23, 6.92], "Al12": [6.28, 4.21, 2.63], "Al15": [6.44, 3.99, 9.7], "Al18": [8.93, 5.36, 4.02], "Al19": [6.79, 0.51, 3.41], "O23": [7.66, 0.53, 1.82], "O24": [6.13, 7.69, 5.58], "O28": [4.83, 10.32, 7.67], "O29": [9.24, 8.95, 5.61], "O34": [4.41, 8.2, 2.33], "O42": [6.38, 0.87, 5.24], "O46": [8.9, 6.43, 2.14], "O48": [7.48, 9.86, 4.12], "O51": [6.55, 2.05, 9.56], "O55": [3.14, 3.68, 6.49], "O58": [6.26, 2.28, 3.13], "O59": [8.71, 4.55, 5.64], "O60": [2.35, 1.0, 6.16], "O61": [0.66, 2.81, 6.01], "O62": [4.76, 1.86, 7.4], "O63": [8.0, 4.01, 3.28], "O67": [6.86, 5.73, 10.19], "O69": [9.35, 9.41, 8.12], "O70": [7.48, 0.19, 7.73], "O71": [9.0, 0.21, 9.95], "O74": [8.4, 2.05, 6.54], "O78": [0.99, 10.64, 7.95], "O81": [6.78, 3.65, 1.03], "O82": [5.88, 4.32, 5.02], "O83": [10.46, 0.25, 5.86], "O84": [6.16, 5.99, 2.42], "O87": [7.16, 8.4, 2.1], "O89": [8.07, 7.76, 10.14], "Zr94": [8.22, 11.0, 5.83], "Zr95": [8.35, 1.95, 8.58], "Zr96": [4.09, 5.02, 5.42], "Zr98": [0.1, 9.23, 6.6], "Zr99": [10.03, 8.13, 9.64], "Zr101": [7.6, 9.94, 0.49], "Zr103": [8.97, 8.52, 3.24], "Zr105": [7.39, 2.96, 5.09], "Zr107": [4.1, 6.11, 2.2], "Zr108": [5.63, 8.74, 3.82], "Si110": [7.61, 9.57, 8.18]}}, {"charge": "+1", "unpaired_electrons": 1, "carriers": "on or beside the defect", "formation_energy_in_r2scan_ev": 5.16, "correction_included_in_hse06_ev": 0.19, "bonds_of_the_added_Si": "O at 1.70, Zr at 2.67, Zr at 2.69, Al at 2.77 Å", "new_bonds_between_anions": ["O70–Si110 at 1.70 Å"], "atoms_with_most_spin": [{"atom": "Si110", "spin": 0.48}], "other_minima": [{"uncorrected_energy_over_this_in_hse06_ev": -0.28, "unpaired_electrons": 1, "carriers": "some trapped elsewhere in the film"}], "unpaired_electrons_tried_in_either_method": [1, 3], "starts": {"HSE06": 2, "r²SCAN": 18}, "largest_force_ev_per_angstrom": 0.016, "relaxed_positions_of_atoms_that_moved_over_0.15_angstrom": {"Al6": [7.96, 7.62, 6.06], "Al9": [3.72, 3.16, 8.22], "Al11": [2.45, 10.03, 8.76], "Al13": [1.88, 6.94, 7.5], "Al17": [2.51, 1.53, 0.43], "Al19": [6.8, 0.51, 3.42], "O23": [7.65, 0.53, 1.83], "O24": [6.19, 7.71, 5.66], "O26": [1.66, 2.11, 3.64], "O28": [4.09, 10.44, 7.91], "O29": [9.31, 8.86, 5.66], "O30": [0.19, 7.62, 7.8], "O33": [1.39, 8.13, 5.39], "O34": [4.49, 8.23, 2.46], "O35": [5.25, 10.61, 3.08], "O38": [1.92, 5.91, 2.08], "O39": [0.69, 9.65, 9.91], "O42": [6.39, 0.87, 5.19], "O43": [9.18, 2.76, 10.39], "O47": [2.45, 8.46, 1.03], "O48": [7.52, 9.81, 4.07], "O49": [1.67, 10.72, 2.37], "O52": [3.11, 10.78, 10.23], "O53": [3.66, 2.1, 9.61], "O55": [3.35, 3.7, 6.54], "O57": [4.06, 2.11, 4.55], "O58": [6.29, 2.3, 3.08], "O60": [2.44, 1.16, 6.15], "O62": [4.97, 1.87, 7.51], "O66": [2.38, 4.42, 4.3], "O69": [9.78, 9.84, 8.09], "O70": [7.01, -0.13, 8.77], "O71": [9.1, 0.24, 10.06], "O73": [3.9, 6.31, 0.36], "O78": [1.19, 10.84, 7.82], "O80": [5.51, 10.22, 0.38], "O83": [10.71, 0.27, 5.64], "O85": [2.6, 8.54, 7.84], "O86": [4.39, 9.61, 5.35], "Zr90": [5.05, 0.7, 9.37], "Zr91": [11.04, 0.8, 3.55], "Zr93": [3.85, 10.06, 1.61], "Zr94": [8.51, 10.89, 5.64], "Zr95": [8.24, 1.75, 8.79], "Zr96": [4.17, 5.08, 5.45], "Zr107": [4.1, 6.14, 2.28], "Zr108": [5.65, 8.79, 3.94], "Si110": [6.93, 9.77, 7.46]}}, {"charge": "0", "unpaired_electrons": 0, "carriers": "on or beside the defect", "lowest_of_the_charges_tried_at_fermi_levels": "above 3.88 eV and below 4.60 eV", "formation_energy_in_r2scan_ev": 7.95, "bonds_of_the_added_Si": "O at 1.76, Al at 2.61, Zr at 2.62, Zr at 2.62, Al at 2.77 Å", "new_bonds_between_anions": ["O70–Si110 at 1.76 Å"], "unpaired_electrons_tried_in_either_method": [0, 2], "starts": {"HSE06": 1, "r²SCAN": 19}, "largest_force_ev_per_angstrom": 0.028, "relaxed_positions_of_atoms_that_moved_over_0.15_angstrom": {"Al2": [7.3, 6.75, 1.26], "Al6": [7.96, 7.69, 6.14], "Al11": [2.42, 9.99, 8.82], "Al12": [6.32, 4.3, 2.82], "Al13": [1.82, 6.93, 7.44], "Al17": [2.56, 1.52, 0.43], "Al19": [6.8, 0.53, 3.42], "O23": [7.7, 0.56, 1.88], "O24": [6.18, 7.74, 5.66], "O27": [4.5, 4.14, 2.66], "O28": [3.99, 10.44, 7.89], "O29": [9.36, 8.9, 5.64], "O30": [0.14, 7.59, 7.83], "O34": [4.52, 8.22, 2.49], "O35": [5.28, 10.62, 3.1], "O38": [1.9, 5.88, 2.08], "O39": [0.72, 9.64, 9.94], "O42": [6.41, 0.91, 5.18], "O47": [2.51, 8.36, 0.96], "O48": [7.57, 9.87, 4.1], "O49": [2.0, 10.5, 2.38], "O52": [3.15, 10.75, 10.24], "O53": [3.68, 2.05, 9.57], "O55": [3.3, 3.65, 6.51], "O58": [6.31, 2.32, 3.09], "O60": [2.43, 1.11, 6.15], "O62": [4.98, 1.83, 7.47], "O69": [9.78, 9.81, 8.17], "O70": [7.07, -0.19, 8.79], "O80": [5.57, 10.25, 0.38], "O84": [6.16, 6.07, 2.49], "O85": [2.57, 8.5, 7.9], "O86": [4.32, 9.57, 5.3], "O87": [7.19, 8.45, 2.05], "O89": [8.0, 8.19, 9.88], "Zr90": [5.07, 0.63, 9.33], "Zr91": [10.7, 0.96, 3.76], "Zr93": [3.85, 10.04, 1.64], "Zr94": [8.39, 10.86, 5.78], "Zr95": [8.23, 1.75, 8.81], "Zr96": [4.12, 5.02, 5.41], "Zr98": [0.23, 9.27, 6.6], "Zr104": [4.53, 8.48, 7.03], "Zr105": [7.37, 2.83, 5.21], "Zr107": [4.09, 6.19, 2.24], "Zr108": [5.71, 8.81, 3.95], "Si110": [6.84, 9.63, 7.49]}}, {"charge": "−1", "unpaired_electrons": 1, "carriers": "on or beside the defect", "lowest_of_the_charges_tried_at_fermi_levels": "above 4.60 eV and below 4.65 eV", "formation_energy_in_r2scan_ev": 11.72, "correction_included_in_hse06_ev": 0.03, "bonds_of_the_added_Si": "O at 1.78, Zr at 2.54, Al at 2.58, Zr at 2.62 Å", "new_bonds_between_anions": ["O70–Si110 at 1.78 Å"], "atoms_with_most_spin": [{"atom": "Zr94", "spin": 0.53, "from_the_added_atom_angstrom": 2.5, "bonds": "O at 2.19, O at 2.19, O at 2.25, O at 2.31, O at 2.31, O at 2.32, Si at 2.54 Å"}], "unpaired_electrons_tried_in_either_method": [1], "starts": {"HSE06": 1, "r²SCAN": 18}, "largest_force_ev_per_angstrom": 0.015, "relaxed_positions_of_atoms_that_moved_over_0.15_angstrom": {"Al2": [7.31, 6.72, 1.28], "Al4": [6.97, 7.22, 8.8], "Al6": [7.95, 7.75, 6.13], "Al11": [2.44, 9.98, 8.82], "Al13": [1.85, 6.93, 7.42], "Al17": [2.55, 1.51, 0.44], "Al19": [6.83, 0.53, 3.42], "O23": [7.71, 0.57, 1.85], "O24": [6.14, 7.69, 5.66], "O27": [4.49, 4.13, 2.66], "O28": [4.02, 10.43, 7.91], "O29": [9.43, 8.87, 5.6], "O30": [0.17, 7.58, 7.83], "O34": [4.54, 8.22, 2.52], "O35": [5.28, 10.64, 3.12], "O38": [1.9, 5.86, 2.09], "O39": [0.74, 9.62, 9.95], "O42": [6.42, 0.91, 5.17], "O47": [2.54, 8.32, 0.98], "O48": [7.58, 9.85, 4.02], "O49": [2.02, 10.48, 2.38], "O52": [3.16, 10.74, 10.25], "O53": [3.66, 2.05, 9.58], "O55": [3.31, 3.64, 6.51], "O58": [6.31, 2.32, 3.07], "O60": [2.45, 1.11, 6.17], "O62": [4.99, 1.82, 7.49], "O69": [9.82, 9.79, 8.16], "O70": [7.03, -0.2, 8.84], "O71": [9.13, 0.25, 10.08], "O74": [8.19, 1.79, 6.77], "O80": [5.57, 10.24, 0.41], "O84": [6.15, 6.06, 2.5], "O85": [2.6, 8.48, 7.92], "O86": [4.29, 9.56, 5.31], "O87": [7.2, 8.42, 2.0], "O89": [8.03, 8.22, 9.82], "Zr90": [5.07, 0.63, 9.36], "Zr93": [3.87, 10.03, 1.66], "Zr94": [8.36, 10.83, 5.81], "Zr95": [8.22, 1.73, 8.78], "Zr96": [4.13, 5.01, 5.4], "Zr98": [0.24, 9.26, 6.58], "Zr104": [4.56, 8.47, 7.05], "Zr105": [7.41, 2.83, 5.21], "Zr107": [4.1, 6.2, 2.24], "Zr108": [5.72, 8.83, 4.0], "Si110": [6.85, 9.66, 7.48]}}, {"charge": "−2", "unpaired_electrons": 0, "lowest_of_the_charges_tried_at_fermi_levels": "above 4.65 eV", "formation_energy_in_r2scan_ev": 15.49, "correction_included_in_hse06_ev": 0.2, "bonds_of_the_added_Si": "Al at 2.35, Zr at 2.46, Zr at 2.60, Al at 2.76, Zr at 3.13 Å", "unpaired_electrons_tried_in_either_method": [0], "starts": {"HSE06": 2, "r²SCAN": 9}, "largest_force_ev_per_angstrom": 0.04, "relaxed_positions_of_atoms_that_moved_over_0.15_angstrom": {"Al4": [6.92, 7.21, 8.8], "Al6": [7.38, 7.25, 6.03], "Al11": [2.5, 10.04, 8.79], "Al13": [1.76, 6.94, 7.46], "Al19": [6.85, 0.55, 3.37], "O21": [10.37, 10.25, 3.05], "O23": [7.7, 0.62, 1.78], "O24": [5.63, 6.98, 5.52], "O26": [1.55, 2.05, 3.63], "O27": [4.5, 4.14, 2.66], "O28": [4.09, 10.41, 7.88], "O29": [9.66, 9.05, 5.29], "O30": [0.1, 7.61, 7.81], "O33": [1.53, 8.0, 5.61], "O34": [4.58, 8.22, 2.59], "O35": [5.32, 10.63, 3.11], "O37": [5.17, 7.34, 8.69], "O38": [1.86, 5.89, 2.06], "O39": [0.74, 9.68, 9.92], "O42": [6.43, 0.88, 5.15], "O43": [9.2, 2.75, 10.39], "O44": [3.59, 6.36, 7.02], "O47": [2.55, 8.33, 1.01], "O48": [7.65, 9.96, 3.93], "O49": [2.06, 10.49, 2.38], "O52": [3.18, 10.75, 10.25], "O53": [3.66, 2.05, 9.5], "O58": [6.32, 2.32, 3.06], "O69": [9.82, 9.87, 8.01], "O70": [7.06, 0.0, 8.99], "O71": [9.22, 0.19, 10.07], "O78": [1.25, 10.87, 7.85], "O79": [7.87, 6.33, 7.51], "O80": [5.56, 10.19, 0.41], "O85": [2.55, 8.5, 7.97], "O86": [4.24, 9.55, 5.28], "O87": [7.22, 8.41, 2.02], "Zr90": [5.13, 0.63, 9.38], "Zr91": [10.72, 1.01, 3.77], "Zr93": [3.9, 10.0, 1.68], "Zr94": [8.42, 10.72, 5.77], "Zr95": [8.2, 1.69, 8.83], "Zr103": [9.05, 8.51, 3.15], "Zr104": [4.41, 8.37, 6.97], "Zr106": [8.33, 2.57, 1.74], "Zr107": [4.11, 6.26, 2.26], "Zr108": [5.79, 8.89, 4.09], "Si110": [6.83, 9.31, 7.02]}}]}